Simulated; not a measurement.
{"formula": "Au3Zn8", "space_group": "C2/m", "property": "orbital make-up of the electronic states", "method": {"name": "r²SCAN, with Löwdin's projections of the states", "program": "our DFT code", "known_error": "In our tests on 61 crystals, our DFT code and VASP agreed within 0.05 eV on a centre and 1 point on a share nine times in ten, but another choice of orbitals often changes a share by 10 to 60% of itself, and typically moves a centre by 0.1 eV, or by 0.3 for an early metal's d and 0.7 for a metal's p."}, "notes": ["Our DFT code projects the states on free atoms' orbitals, made orthogonal by Löwdin's method, and our own script averages over energy, so counts and shares are approximate.", "A shell's centre is the mean energy of the middle 80% of its filled states, over all its element's atoms, and its marks are the means around their 10% and 90% points. Its count includes its share of the bonds, so a formally empty shell has one too.", "In our tests against measurement (in arXiv:1505.05245 and arXiv:2007.11150), r²SCAN put the d states of Zn and Cd 1.6 to 3.2 eV too high.", "Energies are from the Fermi level, and states are counted down to −12 eV, or −17 for Zn 3d. A shell may have gaps between its marks, so its centre is a mean and needn't be a level. Weight in a distant band can pull a mark far out, and the centre too.", "Densities of states are of both spins, and are converged to about 5%, except beside narrow peaks and in dips. Those at the Fermi level are averaged over about 0.1 eV, so beside a steep edge they take in its tail.", "These states are calculated without spin–orbit coupling, which would split Au 5d."], "caution": "Some of these results are doubtful; see the notes after them.", "values": {"filled_shells": {"Au 5d": {"electrons_per_atom": 9.7, "centre_eV": -5.65, "lower_mark_eV": -7.7, "upper_mark_eV": -4.3}, "Zn 3d": {"electrons_per_atom": 10.0, "centre_eV": -8.12, "lower_mark_eV": -8.7, "upper_mark_eV": -7.3}}, "states_at_the_fermi_level_per_eV_per_atom": 0.17, "mean_states_per_eV_per_atom_in_ranges_from_the_fermi_level": {"−1.5 to 0 eV": 0.23, "−0.3 to 0 eV": 0.18, "0 to 0.3 eV": 0.19, "0 to 1.5 eV": 0.29}, "shares_at_the_fermi_level_percent": {"Au 5d": 6, "Zn 3d": 1, "the rest": 93}, "states_at_the_fermi_level_per_eV_per_atom_of_its_element": {"Au 5d": 0.035, "Zn 3d": 0.003}}, "structure": {"cell": {"a": 8.712, "b": 3.863, "c": 10.007, "beta": 104.25}, "sites": [["Au", "2a", 0, 0, 0], ["Au", "4i", 0.1016, 0, 0.6446], ["Zn", "4i", 0.1776, 0, 0.2732], ["Zn", "4i", 0.2755, 0, 0.9128], ["Zn", "4i", 0.3675, 0, 0.5468], ["Zn", "4i", 0.4542, 0, 0.1835]], "relaxed_in": "r²SCAN", "starting_structure": "a calculated one from the Alexandria database"}, "ground_state": {"method": "r²SCAN", "program": "our DFT code", "energy_above_hull_meV_per_atom": 31, "magnetic_order": "none"}, "notes_on_the_results": {"notes": ["Within 1.5 eV of the Fermi level the density of states, per eV and atom and averaged over about 0.1 eV, is highest (0.33) at +0.75 eV. Within 1.5 eV of the Fermi level it is lowest (0.17) at the Fermi level.", "The rest of the states lies in shells that aren't named, such as most elements' outer s, or in no orbital, as between the atoms. At the Fermi level it is so large that the named shells are a poor description. Most metals' empty p shells aren't projected on, so their neighbours' counts and shares take in part of that weight."]}, "run_times": {"this_property": ["Our DFT code, r²SCAN single point with density of states (11 atoms, 400 k-points, 2,527-point k-mesh for the density of states): 33 s on 16 vCPUs (AMD EPYC)."]}}